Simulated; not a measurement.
{"formula": "SmMgIn", "space_group": "P-62m", "property": "orbital make-up of the electronic states", "method": {"name": "r²SCAN, with Löwdin's projections of the states", "program": "our DFT code", "known_error": "In our tests on 61 crystals, our DFT code and VASP agreed within 0.05 eV on a centre and 1 point on a share nine times in ten, but another choice of orbitals often changes a share by 10 to 60% of itself, and typically moves a centre by 0.1 eV, or by 0.3 for an early metal's d and 0.7 for a metal's p."}, "notes": ["Our DFT code projects the states on free atoms' orbitals, made orthogonal by Löwdin's method, and our own script averages over energy, so counts and shares are approximate.", "A shell's centre is the mean energy of the middle 80% of its filled states, over all its element's atoms, and its marks are the means around their 10% and 90% points. Its count includes its share of the bonds, so a formally empty shell has one too.", "Energies are from the Fermi level, and states are counted down to −17 eV. A shell may have gaps between its marks, so its centre is a mean and needn't be a level. Weight in a distant band can pull a mark far out, and the centre too.", "Densities of states are of both spins, and are converged to about 5%, except beside narrow peaks and in dips. Those at the Fermi level are averaged over about 0.1 eV, so beside a steep edge they take in its tail.", "The rest of the states lies in shells that aren't named, such as most elements' outer s, or in no orbital, as between the atoms. Most metals' empty p shells aren't projected on, so their neighbours' counts and shares take in part of that weight.", "The d shell of Sm is wide enough to take in part of the neighbours' states, so its weight in the filled states and at the Fermi level can be too high.", "These states are calculated without spin–orbit coupling, which would split In 5p.", "The remaining notes are on the crystal's structure and ground state.", "Sm is calculated as trivalent, with its 4f electrons held in the core, so their moment and levels are left out. Its PAW file is pslibrary's, regenerated with an added f projector that was set by agreement with VASP."], "caution": "The crystal's structure or ground state is in some doubt; see the notes after the results.", "structure": {"cell": {"a": 7.62, "c": 4.721}, "sites": [["Sm", "3f", 0.4319, 0, 0], ["Mg", "3g", 0.7588, 0, 0.5], ["In", "1a", 0, 0, 0], ["In", "2d", "1/3", "2/3", 0.5]], "relaxed_in": "r²SCAN", "starting_structure": "a measured one from the Crystallography Open Database"}, "values": {"filled_shells": {"Sm 5d": {"electrons_per_atom": 2.2, "centre_eV": -1.73, "lower_mark_eV": -5.0, "upper_mark_eV": -0.5}, "In 5s": {"electrons_per_atom": 1.3, "centre_eV": -5.87, "lower_mark_eV": -7.0, "upper_mark_eV": -3.3}, "In 5p": {"electrons_per_atom": 3.1, "centre_eV": -1.82, "lower_mark_eV": -3.8, "upper_mark_eV": -0.7}}, "states_at_the_fermi_level_per_eV_per_atom": 0.13, "mean_states_per_eV_per_atom_in_ranges_from_the_fermi_level": {"−1.5 to 0 eV": 0.66, "−0.3 to 0 eV": 0.1, "0 to 0.3 eV": 0.3, "0 to 1.5 eV": 0.68}, "shares_at_the_fermi_level_percent": {"Sm 5d": 67, "In 5p": 22, "the rest": 11}, "states_at_the_fermi_level_per_eV_per_atom_of_its_element": {"Sm 5d": 0.26, "In 5s": 0.001, "In 5p": 0.084}}, "ground_state": {"method": "r²SCAN", "program": "our DFT code", "energy_above_hull_meV_per_atom": 0, "magnetic_order_without_4f_moments": "none"}, "notes_on_the_results": {"notes": ["Within 1.5 eV of the Fermi level the density of states, per eV and atom and averaged over about 0.1 eV, is highest (1.12) at −1.15 eV. It stays above half of that from −1.63 to −0.53 eV, which reaches beyond those 1.5 eV. Within 1.5 eV of the Fermi level it is lowest (0.095) at −0.10 eV.", "The remaining notes are on the crystal's structure and ground state.", "Learned potentials relaxed some other structures of this formula and put them higher, and DFT didn't calculate them, so one may still be lower."]}, "run_times": {"this_property": ["Our DFT code, r²SCAN single point with density of states (9 atoms, 288 k-points, 1,400-point k-mesh for the density of states): 25 s on 16 vCPUs (AMD EPYC)."]}}